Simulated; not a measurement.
{"formula": "CaZnSi2O6", "space_group": "C2/c", "property": "lattice thermal conductivity", "of": {"temperature_K": 600}, "method": {"name": "the phonons' Boltzmann equation with three-phonon, four-phonon and isotope scattering, and wave-like tunnelling between branches, on forces from r²SCAN", "program": "The DFT code, phono3py 4.13 and FourPhonon 1.3, with our own scripts for the force constants", "known_error": "In our test of r²SCAN near 300 K on 7 crystals with such strongly damped phonons, it was typically a factor of 1.4 from the measured value, and mostly too low."}, "notes": ["The conductivity is a mean over directions, for the perfect lattice as it is at 0 K, whether or not that survives to this temperature.", "The force constants were fitted to the forces in 70 randomly displaced supercells, with Born charges found by perturbation theory with r²SCAN.", "The strongest bonds set the cubic forces' share, which says little of a loosely held atom.", "The carriers' medians are weighted by the heat that each mode carries, and that of the free path needn't be the product of the other two. These medians follow whichever modes still carry the heat, so more scattering can raise them.", "The carriers' speed along a direction is only its part that way, and the figures that name no direction are of the mean.", "Branches are counted from the lowest at each wavevector.", "The phonons' mesh has 350 wavevectors, and a listed mode's share of the heat is that of all its equivalent wavevectors together. The modes nearest Γ also stand for the longer waves that the mesh misses, so their shares, and those of the lowest frequencies, depend on the mesh. The four-phonon rates are sampled at random, so the lifetime and share of a mode that is scattered mostly that way can be far off.", "Tunnelling between branches is in the conductivity, and is left out of the shares of the heat and of the medians.", "The grains' walls are taken to scatter every phonon. The values by axis within one grain have the bulk crystal's tunnelling.", "An element's sites are numbered in the order in which the structure lists them.", "Wavevectors q are in the reciprocal axes of the conventional cell.", "The remaining notes are on the crystal's structure and ground state.", "The gap in r²SCAN is typically 20 to 30% too narrow, by our tests."], "caution": "Some of these results are doubtful; see the notes after them.", "values": {"conductivity_W_per_m_K": 3.1, "conductivity_by_axis_W_per_m_K": {"a": 2.4, "b": 2.2, "c": 4.5}, "principal_conductivities_W_per_m_K": [2.2, 2.4, 4.6], "isotopically_pure_conductivity_W_per_m_K": 3.1, "conductivity_in_100_nm_grains_W_per_m_K": 2.8, "conductivity_by_axis_within_one_100_nm_grain_W_per_m_K": {"a": 2.1, "b": 1.9, "c": 4.2}, "frequency_below_which_heat_is_carried_in_100_nm_grains_cm-1": {"50%": 115, "90%": 529}, "percent_of_heat_by_the_lowest_three_branches_in_100_nm_grains": 49, "lattice_thermal_diffusivity_mm2_per_s": 0.93, "isochoric_heat_capacity_MJ_per_m3_K": 3.29, "heat_carriers": {"median_free_path_nm": 4.3, "median_speed_km_per_s": 3.5, "median_lifetime_ps": 1.4, "percent_of_heat_capacity_that_carries_half_the_heat": 1.4}, "heat_carriers_along_the_best_direction": {"median_speed_km_per_s": 2.6, "median_lifetime_ps": 0.75, "percent_of_heat_capacity_that_carries_half_the_heat": 2.2}, "heat_carriers_along_the_worst_direction": {"median_speed_km_per_s": 2.7, "median_lifetime_ps": 2.7, "percent_of_heat_capacity_that_carries_half_the_heat": 0.31}, "frequency_below_which_heat_is_carried_cm-1": {"50%": 95, "90%": 497}, "percent_of_heat_by_frequency_cm-1": {"0 to 100": 51, "100 to 200": 20, "200 to 300": 10, "300 to 400": 4, "400 to 500": 5, "500 to 600": 2, "600 to 700": 2, "700 to 800": 0, "800 to 900": 1, "900 to 1000": 2, "over 1000": 3}, "percent_of_heat_by_branch": {"1": 17, "2": 20, "3": 18, "4": 3, "5": 2, "6": 1, "7 to 60": 39}, "modes_that_carry_the_most_heat": [{"branch": 3, "at": "q = (1/5, 0, 0)", "equivalent_wavevectors": 2, "frequency_cm-1": 54, "speed_km_per_s": 7.5, "lifetime_ps": 9.2, "percent_of_heat": 3.8}, {"branch": 3, "at": "q = (0, 0, 1/7)", "equivalent_wavevectors": 2, "frequency_cm-1": 75, "speed_km_per_s": 7.4, "lifetime_ps": 4.6, "percent_of_heat": 2.6}, {"branch": 3, "at": "q = (0, 1/5, 0)", "equivalent_wavevectors": 2, "frequency_cm-1": 49, "speed_km_per_s": 6.4, "lifetime_ps": 7.7, "percent_of_heat": 2.6}, {"branch": 2, "at": "q = (0, 1/5, 0)", "equivalent_wavevectors": 2, "frequency_cm-1": 32, "speed_km_per_s": 4.2, "lifetime_ps": 16, "percent_of_heat": 2.3}, {"branch": 1, "at": "q = (1/5, 1/5, 0)", "equivalent_wavevectors": 4, "frequency_cm-1": 37, "speed_km_per_s": 3.5, "lifetime_ps": 13, "percent_of_heat": 2.2}, {"branch": 2, "at": "q = (0, 0, 1/7)", "equivalent_wavevectors": 2, "frequency_cm-1": 41, "speed_km_per_s": 4.2, "lifetime_ps": 11, "percent_of_heat": 2.0}, {"branch": 3, "at": "q = (1/5, 1/5, 0)", "equivalent_wavevectors": 4, "frequency_cm-1": 73, "speed_km_per_s": 6.7, "lifetime_ps": 2.8, "percent_of_heat": 1.8}, {"branch": 1, "at": "q = (1/5, 0, 0)", "equivalent_wavevectors": 2, "frequency_cm-1": 26, "speed_km_per_s": 4.3, "lifetime_ps": 12, "percent_of_heat": 1.6}], "heat_capacity_weighted_anharmonic_linewidth_percent_of_frequency": 4.1, "cubic_forces_at_classical_thermal_displacements_percent_of_harmonic": 20, "four_phonon_percent_of_heat_carrying_phonons_scattering": 18, "tunnelling_percent_of_conductivity": 28}, "structure": {"cell": {"a": 9.815, "b": 8.95, "c": 5.256, "beta": 105.93}, "sites": [["Ca", "4e", 0, 0.2009, 0.25], ["Zn", "4e", 0, 0.5943, 0.25], ["Si", "8f", 0.2136, 0.0927, 0.7699], ["O", "8f", 0.1164, 0.4111, 0.1439], ["O", "8f", 0.1396, 0.2492, 0.6775], ["O", "8f", 0.1499, 0.0186, 0.005]], "relaxed_in": "r²SCAN", "starting_structure": "a measured one from the Crystallography Open Database"}, "ground_state": {"method": "r²SCAN", "program": "dft", "energy_above_hull_meV_per_atom": 10, "magnetic_order": "none"}, "notes_on_the_results": {"notes": ["The direction of the lowest principal value lies along b.", "The conductivity would be 16% higher without four-phonon scattering, and unchanged in the relaxation-time approximation.", "Our own correction for the longest sound waves, which phono3py's mesh samples poorly, gives 9% of the conductivity.", "Tunnelling isn't calculated again for the mean values without four-phonon scattering, with one isotope of each element and in grains, but is held at 0.86 W/(m K).", "By the fitted force constants, the lowest optical mode at Γ is 106 cm⁻¹, with 68% of its kinetic energy on Ca, 12% on Si and 12% on O; and the lowest mode of the waves that double the cell, at q = (1/2, 1/2, 0), is 75 cm⁻¹, with 35% of its kinetic energy on Zn, 25% on O (12% on O1), 24% on Ca and 16% on Si.", "At 600 K its phonons are strongly damped. Heat then also shifts their frequencies, which is left out, and can change the value by a third or more.", "A separate calculation of its harmonic spectrum, by frozen waves, found no imaginary mode at its own wavevectors."]}, "run_times": {"this_property": ["Drawing of randomly displaced supercells: 2 s on 4 vCPUs (AMD EPYC).", "r²SCAN single point, 68 runs: from 7 s (60 atoms, 2×2×2 k-mesh) to 22 s (100 atoms, 2×2×2 k-mesh) on 16 vCPUs (AMD EPYC), summing to 15 min.", "r²SCAN single point, 6 runs: from 13 s (60 atoms, 6 k-points) to 24 s (100 atoms, 2 k-points) on 4 vCPUs (AMD EPYC), summing to 1.9 min.", "r²SCAN DFPT permittivity and Born charges with their ground state (20 atoms, 45 k-points, further k-points of its own for the field's response): 17 s on 16 vCPUs (AMD EPYC).", "phono3py and FourPhonon, phonon Boltzmann transport with three-phonon scattering and randomly sampled four-phonon processes, after a fit of force constants to given forces (20 atoms, 350 three-phonon q-points): 4.7 min on 16 vCPUs (AMD EPYC).", "Together these used 5.5 vCPU-hours."]}}